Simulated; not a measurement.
{"formula": "C16H18Cs2N4O12V2", "space_group": "P-1", "property": "lattice thermal conductivity", "of": {"temperature_K": 300}, "method": {"name": "the phonons' Boltzmann equation with three-phonon, four-phonon and isotope scattering, and wave-like tunnelling between branches, on forces from r²SCAN+rVV10", "program": "The DFT code, phono3py 4.13 and FourPhonon 1.3, with our own scripts for the force constants", "known_error": "In our tests near 300 K, some in PBEsol, crystals that were too anharmonic for this method or had imaginary modes came out at 0.3 to 4 times the measured value."}, "notes": ["Wavevectors q are in the reciprocal axes of the conventional cell.", "The remaining notes are on the crystal's structure and ground state.", "The gap in r²SCAN+rVV10 is typically 20 to 30% too narrow, by our tests."], "caution": "Some of these results are doubtful; see the notes after them.", "structure": {"cell": {"a": 7.274, "b": 9.135, "c": 10.019, "alpha": 65.08, "beta": 82.89, "gamma": 76.58}, "sites": [["Cs", "2i", 0.1939, 0.2226, 0.4532], ["V", "2i", 0.2865, 0.7496, 0.7323], ["C", "2i", 0.071, 0.5525, 0.965], ["C", "2i", 0.1818, 0.098, 0.0117], ["C", "2i", 0.1894, 0.9941, 0.1616], ["C", "2i", 0.3146, 0.1957, 0.9489], ["C", "2i", 0.3272, 0.9892, 0.2481], ["C", "2i", 0.4125, 0.7016, 0.0353], ["C", "2i", 0.4529, 0.1964, 0.0348], ["C", "2i", 0.4582, 0.0926, 0.1874], ["O", "2i", 0.0455, 0.6284, 0.3076], ["O", "2i", 0.089, 0.6164, 0.8233], ["O", "2i", 0.155, 0.8706, 0.5922], ["O", "2i", 0.2661, 0.4882, 0.5531], ["O", "2i", 0.4148, 0.9112, 0.7267], ["O", "2i", 0.451, 0.6219, 0.6867], ["N", "2i", 0.1708, 0.5768, 0.0509], ["N", "2i", 0.2922, 0.6777, 0.9643], ["H", "2i", 0.0698, 0.4171, 0.6552], ["H", "2i", 0.0866, 0.6047, 0.2201], ["H", "2i", 0.0736, 0.1029, 0.9442], ["H", "2i", 0.0888, 0.9136, 0.2121], ["H", "2i", 0.2189, 0.5588, 0.4545], ["H", "2i", 0.313, 0.2755, 0.8323], ["H", "2i", 0.3425, 0.5452, 0.581], ["H", "2i", 0.3322, 0.9082, 0.3645], ["H", "2i", 0.4128, 0.6362, 0.1548]], "relaxed_in": "r²SCAN+rVV10", "starting_structure": "a measured one from the Crystallography Open Database"}, "values": {"conductivity_W_per_m_K": null}, "ground_state": {"method": "r²SCAN+rVV10", "program": "dft", "energy_above_hull_meV_per_atom": 184, "magnetic_order": "none"}, "notes_on_the_results": {"notes": ["The conductivity isn't settled, since the calculation gives its phonons a mean width of 15.2% of their frequencies, counting none as over 100%, which is too wide for the method, whose limit is 8%. That width may be the method's error, since the crystal has stiff bonds, with phonons up to 3562 cm⁻¹, and where such bonds swing, as in a molecular ion, this method can overstate four-phonon scattering. Without four-phonon scattering, whose calculated rates are unsure once they are so high, the mean width would be 4.0%. The fitted force constants give no imaginary phonon.", "Much of the heat would pass by tunnelling between modes, which this method overestimates in a crystal of weakly bound layers, chains or molecules. The solution itself came to 1.49 W/(m K), as a mean over directions. That and the figures below may be far off, and count as no values. In our tests, crystals that were too anharmonic mostly came out at 0.4 to 0.9 times their measured conductivities, but CuI at 4 times. The force constants were fitted to the forces in 142 randomly displaced supercells, with Born charges found by perturbation theory with r²SCAN.", "By direction, the solution came to 1.50 W/(m K) along a, 0.97 along b and 1.87 along c, and its principal values are 0.39, 1.76 and 2.32. The lowest lies 40° from b. The lowest isn't settled, since much of it is tunnelling between modes, which this method overestimates across weakly bound layers or chains.", "The heat capacity is 1.75 MJ/(m³ K). In displacements as large as classical thermal motion's, the cubic forces are 13% of the harmonic ones. The strongest bonds set that figure, which says little of a loosely held atom. Over all the modes, most of which carry little heat, the phonons' widths are on average 15.2% of their frequencies, and would be 4.0% without four-phonon scattering. Four-phonon collisions make 38% of the scattering of those that carry the heat.", "Half of the heat is carried by phonons below 28 cm⁻¹, and nine tenths below 98, in a spectrum that reaches 3562 and whose widest gap runs from 1682 to 3118. Half is carried by free paths of over 3.6 nm, in modes that hold 0.65% of the heat capacity. Half is carried by phonons that are faster than 1.5 km/s, and half by those that live longer than 2.5 ps. These medians follow whichever modes still carry the heat, so more scattering can raise them.", "By frequency, in steps of 25 cm⁻¹ from zero, the shares of the heat are 32, 43, 11, 4, 1, 1, 2, 0, 0 and 1%, with 4% above 250. By branch, counted from the lowest at each wavevector, the first 6 carry 28, 31, 13, 2, 3 and 2%, and the other 156 together 22%.", "These are the 8 modes with the largest shares of the heat on this mesh of 75 wavevectors, each with its number of equivalent wavevectors, its frequency, speed and lifetime, and their joint share: branch 2 at q = (0, 1/5, 1/3), ×2, 26 cm⁻¹, 2.4 km/s, 4.7 ps, 6.2%; branch 2 at q = (1/5, 0, 0), ×2, 22 cm⁻¹, 2.5 km/s, 4.6 ps, 5.2%; branch 1 at q = (1/5, 0, 0), ×2, 16 cm⁻¹, 2.4 km/s, 4.9 ps, 5.0%; branch 1 at q = (0, 1/5, 0), ×2, 14 cm⁻¹, 1.9 km/s, 7.8 ps, 3.9%; branch 2 at q = (1/5, 1/5, 0), ×2, 28 cm⁻¹, 2.1 km/s, 5.2 ps, 3.8%; branch 1 at q = (1/5, 1/5, 0), ×2, 14 cm⁻¹, 1.7 km/s, 7.6 ps, 3.7%; branch 3 at q = (1/5, 0, 0), ×2, 34 cm⁻¹, 2.4 km/s, 3.0 ps, 3.1%; branch 3 at q = (0, 1/5, 0), ×2, 29 cm⁻¹, 3.6 km/s, 1.6 ps, 3.0%. The modes nearest Γ also stand for the longer waves that the mesh misses, so their shares, and those of the lowest frequencies, depend on the mesh. The four-phonon rates are sampled at random, so the lifetime and share of a mode that is scattered mostly that way can be far off.", "It would be 12% higher without four-phonon scattering, the same with one isotope of each element, and the same by relaxation times. Tunnelling between modes gives 88% of it, or 1.3 W/(m K), which is left out of the shares of the heat above. Our own correction for the longest sound waves, which phono3py's mesh samples poorly, gives 3% of the conductivity. In grains of 100 nm, whose walls scatter every phonon, it is 1.48 W/(m K), or 99% as much. That includes 1.3 W/(m K) of tunnelling, which was calculated again with the walls' scattering added to the modes' widths. Of the heat in those grains, tunnelling aside, half is carried below 29 cm⁻¹ and nine tenths below 106, and the lowest three branches carry 70%. Tunnelling isn't calculated again for the mean values without four-phonon scattering and with one isotope of each element, but is held at 1.3 W/(m K).", "By the fitted force constants, the lowest optical mode at Γ is 43 cm⁻¹, with 86% of its kinetic energy on Cs; and the lowest mode of the waves that double the cell, at q = (1/2, 1/2, 0), is 15 cm⁻¹, with 34% of its kinetic energy on Cs, 30% on C, 20% on O and 11% on V. Under 40 cm⁻¹ the fit can be off by tens of cm⁻¹, and can hide a weak instability. A mode can be low because its atoms are heavy, so these shares needn't show which atom is held most loosely.", "At 300 K its phonons are strongly damped. Heat then also shifts their frequencies, which is left out, and can change the value by a third or more. The widths and the four-phonon share may be too high, and the conductivity too low, since the crystal has stiff bonds, with phonons up to 3562 cm⁻¹, and where such bonds swing, as in a molecular ion, this method can overstate four-phonon scattering. Hydrogen's zero-point motion is large, and its effect on the force constants is left out. In our test, r²SCAN gave LiH 1.5 times its measured conductivity, and NaH 3 times a pressed pellet's.", "In its harmonic spectrum, by frozen waves, a mode at Γ or on the zone's boundary is too soft, beside the calculation's noise, to be sure of its frequency or that it's real."]}, "run_times": {"this_property": ["Drawing of randomly displaced supercells: 24 s on 4 vCPUs (Intel Xeon).", "r²SCAN+rVV10 single point, 146 runs: from 6 s (162 atoms, 4 k-points) to 96 s (270 atoms, 9 k-points) on 16 vCPUs, summing to 65 min.", "r²SCAN DFPT permittivity and Born charges with their ground state (54 atoms, 36 k-points, further k-points of its own for the field's response): 3.7 min on 16 vCPUs (Intel Xeon).", "phono3py and FourPhonon, phonon Boltzmann transport with three-phonon scattering and randomly sampled four-phonon processes, after a fit of force constants to given forces (54 atoms, 75 three-phonon q-points): 2.5 h on 16 vCPUs (Intel Xeon).", "Together these used 58 vCPU-hours."]}}